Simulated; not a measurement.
{"film": "amorphous In–Ga–Zn oxide (In:Ga:Zn = 2:3:1)", "defect": "one H in an oxygen vacancy", "method": "Plane-wave PAW DFT in VASP 6.6.1, with the potentials In_d, Ga_d_GW, Zn, O and H, at 450 eV, in a periodic amorphous cell of about 72 metal atoms, made self-consistent at the one k-point (¼, ¼, ¼). Each run begins with a rough one in PBEsol, which in a charged cell gives a BRMIX warning, as it starts from neutral atoms. Every run is a single point at a structure that r²SCAN relaxed in our DFT code, in a cell that a learned potential had quenched. A defect's structure is a minimum from a search about one site. It needn't be the lowest there, nor its charge the stable one. The cell has one defect for about 100 O, and a uniform background cancels any charge. Its O are matched to the perfect film's by the least movement, which also names any vacant site, and a distance from the defect is from the nearest of that site and its H. r²SCAN and LAK are meta-GGAs, and HSE06 is a screened hybrid. A shift is a core electron's binding energy, as XPS sees it, less its element's mean in the perfect cell. An initial-state shift has no hole, and is that of the depth of r²SCAN's 1s level, for the metals too. A shift with the hole comes from the cost in total energy of taking an electron from one atom's O 1s, In 3d, Ga 2p or Zn 2p shell and out of the cell, while the valence electrons relax, without spin, and the atoms and the other core electrons are held. That cost less the 1s level's depth is set against its mean over eight O, or two atoms of that metal, drawn at random from the perfect cell, and the difference is added to the initial-state shift. A defect's cell is aligned with the perfect one on the levels of the half of the atoms that lie furthest from the defect. The atoms described are any hydroxyl's O, the nearest metal to any H on metal and, where electrons are trapped, the nearby metal or pair of metals whose spheres gain most s electrons in r²SCAN. Beside an H, those must also match the metals that hold the electrons in our DFT code. If that leaves no O or no metal, the most changed one is added, which is that within 4 Å whose 1s level the defect moves most, up or down. In, Ga and Zn count as bonded to O within 2.65, 2.35 and 2.5 Å, and to H within 2.45, 2.2 and 2.25, and H to O within 1.3.", "film's_making": "The film is modelled by 8 cubic, periodic and stoichiometric cells of 174 atoms, with no surface and no hydrogen of their own. A learned potential cooled each from a melt, at 10 K/ps from 1,900 to 700 K, at no pressure. r²SCAN relaxed the cells to zero pressure, though a cube keeps a shear stress of about 1 GPa, and aged them: it put a vacancy (neutral, and +2) or a proton at each O, or a hydride beside each metal atom, relaxed, undid that and relaxed again, and kept any form that was over 0.04 eV lower with no O–O or metal–metal bond. A wider search can still find lower ones. A sputtered or ALD film isn't made so, and its structure may differ.", "known_errors": "An initial-state shift can have the wrong sign beside a defect: in our first 450 or so defects, r²SCAN's hole added 0.4 to 1.0 eV at a hydroxyl, and took 0.3 to 1.0 eV from a metal with trapped electrons, 0.2 ± 0.1 from a hydride's metal and 0.1 ± 0.2 from an O beside a vacancy. Beside a charged defect that was alone, with no free carriers, the shifts would be roughly 0.2 eV higher for each positive charge and lower for each negative one, which can be 100% of them, and that isn't added. The few drawn atoms leave the zero of the shifts with a hole unsure by about 0.04 eV, or 8% of a shift of 0.5 eV. In five defects' cells, a cutoff of 600 eV or four k-points moved r²SCAN's shifts by at most 0.01 eV, or 2% of their mean size. Between gases, such shifts were within about 5% of those of PySCF with all electrons, though each metal had only two or three gases. No larger cell was tried, and no second code has repeated a film.", "lab_check": "Against hydroxyls' measured O 1s shifts in eight crystalline hydroxides and oxyhydroxides, r²SCAN's were 14% (0.16 eV) off on average, mostly too small, which passes our bar of 25%. LAK's and HSE06's were 12% off. In amorphous InGaZnO₄, ZnGa₂O₄ and ZnAl₂O₄, seven separations of O 1s from a metal's line, less the same in that metal's own oxide, were 92% (0.23 eV) off in r²SCAN, which misses that bar, though the sources themselves scatter by 0.1 to 0.3 eV. The shifts of metal–metal bonds in GaSe and InSe had the right sign and were 33% too small, but are too few for a test. No shift at a vacancy or a hydride was checked.", "series": "XPS shifts: single H atoms in oxygen vacancies in amorphous In–Ga–Zn oxide (In:Ga:Zn = 2:3:1)", "cell": {"name": "cell 1, site 162", "atoms_with_no_defect": "In24 Ga36 Zn12 O102", "side_Å": 13.03, "film's_density_g/cm³": 5.81}, "charge": "−1", "hydrogen_is": "H on metal", "metals_about_the_vacant_site_in_the_perfect_film": "InGa2", "atoms_within_4_Å_of_the_defect_or_described_below,_by_their_numbers_in_this_cell,_xyz_in_Å": "the vacant site: 0.32 -0.41 -0.46; H 173: 0.00 0.00 0.00; Ga 43: -1.19 -0.61 -0.97; Ga 37: 0.84 0.76 1.34; O 135: 1.57 -0.44 -1.93; O 110: -0.70 -2.33 -1.34; In 15: 1.51 -2.49 -1.26; O 126: -0.81 1.36 1.97; O 128: -2.64 -0.47 0.10; O 132: 1.83 -0.80 1.85; O 78: 2.08 1.74 0.35; Ga 27: 0.48 0.55 -3.02; O 165: -1.39 0.45 -2.49; O 144: 0.41 2.18 -1.99; O 116: -1.12 -1.79 2.22; Ga 38: -2.60 0.82 1.42; O 79: 3.38 -1.65 -0.52; O 164: 1.31 -3.57 0.61; Ga 58: 3.49 -0.39 -2.03; Ga 47: 2.12 2.55 -1.40; Ga 42: 3.58 -0.79 1.09; In 17: -1.71 2.67 -1.95; In 21: 0.71 -2.78 2.41; O 134: -2.99 2.26 0.28; O 114: 1.77 1.67 3.02; Ga 48: 1.48 -2.35 -4.10", "about_this_form": ["A wider search in r²SCAN has since found a lower form at this site and charge.", "In r²SCAN this form's highest filled level lies over the conduction edge or within 0.3 eV of it, so in a larger cell the band may take its electrons.", "Its H is bonded as at charge +1, and metals nearby trap the two further electrons. Except in Ga-rich films with no In, such forms nearly always lie over their site's form at +1 in HSE06, even with the Fermi level at the conduction edge."], "atoms": [{"line": "O 1s of atom 135", "is": "the most changed O within 4 Å", "neighbours_(and_how_many_O_each_metal_has)": "Ga at 1.83 Å (5 O), Ga at 1.93 Å (5 O), In at 2.15 Å (5 O)", "from_the_defect_Å": 1.93, "in_the_perfect_film": "Ga at 1.84 Å (4 O), Ga at 2.03 Å (5 O), Ga at 2.16 Å (5 O), In at 2.25 Å (6 O)", "moved_from_there_Å": 1.21, "initial-state_shift_in_r²SCAN_eV": -0.53, "of_which_the_change_from_the_perfect_film_eV": -1.17, "shift_with_the_hole_eV": {"r²SCAN": -0.68, "LAK": -0.71, "HSE06": -0.72}}, {"line": "Ga 2p of atom 43", "is": "the nearest metal to an H on metal", "neighbours": "O at 1.80, 1.83 and 1.86 Å; H at 1.65 Å; nearest metal Ga at 2.89 Å", "from_the_defect_Å": 1.61, "in_the_perfect_film": "O at 1.81, 1.84, 1.85 and 1.87 Å; nearest metal Ga at 2.87 Å", "moved_from_there_Å": 0.41, "initial-state_shift_in_r²SCAN_eV": 0.2, "of_which_the_change_from_the_perfect_film_eV": 0.22, "shift_with_the_hole_eV": {"r²SCAN": -0.04, "LAK": -0.05, "HSE06": -0.06}}, {"line": "Ga 2p of atom 48", "is": "a metal with a share of the trapped electrons", "neighbours": "O at 1.95, 1.98 and 2.02 Å; nearest metal In at 2.84 Å", "from_the_defect_Å": 4.28, "in_the_perfect_film": "O at 1.82, 1.84, 1.87 and 1.88 Å; nearest metal Zn at 2.99 Å", "moved_from_there_Å": 0.43, "s_electrons_gained_in_r²SCAN": 0.17, "initial-state_shift_in_r²SCAN_eV": 0.12, "of_which_the_change_from_the_perfect_film_eV": -0.12, "shift_with_the_hole_eV": {"r²SCAN": -0.63, "LAK": -0.63, "HSE06": -0.68}}, {"line": "In 3d of atom 15", "is": "a metal with a share of the trapped electrons", "neighbours": "O at 2.15, 2.17, 2.18, 2.22 and 2.31 Å; nearest metal Ga at 2.84 Å", "from_the_defect_Å": 2.53, "in_the_perfect_film": "O at 2.09, 2.10, 2.15, 2.16, 2.25 and 2.31 Å; nearest metal Ga at 3.00 Å", "moved_from_there_Å": 0.5, "s_electrons_gained_in_r²SCAN": 0.06, "initial-state_shift_in_r²SCAN_eV": 0.36, "of_which_the_change_from_the_perfect_film_eV": 0.09, "shift_with_the_hole_eV": {"r²SCAN": -0.12, "LAK": -0.14, "HSE06": -0.17}}], "other_atoms_within_4_Å": {"columns": "the atom (and its neighbours), its distance from the defect in Å, its initial-state shift in r²SCAN, and the change in that from the perfect film, in eV", "rows": ["Ga 37 (4 O and 1 H, was 4 O) 1.75 0.65 0.40", "O 110 (InGa2) 2.35 0.21 0.14", "O 126 (Ga3) 2.53 0.73 -0.12", "O 128 (InGa2) 2.68 -0.03 -0.31", "O 132 (InGa2Zn) 2.72 0.46 0.05", "O 78 (Ga3) 2.74 0.30 0.00", "Ga 27 (5 O) 2.74 -0.39 -0.41", "O 165 (InGa2) 2.79 0.21 0.15", "O 144 (InGa2) 2.98 -0.63 -0.42", "O 116 (In3) 3.07 -0.53 -0.10", "Ga 38 (4 O) 3.07 0.11 -0.18", "O 79 (InGa2) 3.30 -0.24 -0.31", "O 164 (In2Ga) 3.48 0.02 -0.22", "Ga 58 (5 O) 3.53 -0.80 -0.27", "Ga 47 (5 O) 3.59 -0.10 -0.21", "Ga 42 (4 O) 3.63 -0.02 -0.03", "In 17 (6 O, was 5 O) 3.72 0.35 -0.11", "In 21 (6 O) 3.74 0.00 0.04", "O 134 (In2Ga2) 3.76 0.22 -0.20", "O 114 (Ga3Zn, was Ga2Zn) 3.88 0.14 0.36"]}, "initial-state_shifts_in_r²SCAN_of_the_cell's_101_O": {"mean_change_from_the_perfect_film_of_the_13_within_4_Å_eV": -0.17, "greatest_eV": {"here": 0.91, "at_the_same_sites_in_the_perfect_film": 1.22}, "number_over_+0.8_eV": {"here": 1, "at_the_same_sites_in_the_perfect_film": 3}}, "rough_addition_to_the_shifts_beside_the_defect_if_it_were_alone,_with_no_background_or_free_carriers,_as_a_point_charge_in_the_film's_calculated_static_permittivity_eV": -0.2, "mean_seconds_for_one_hole_on_16_vCPUs,_with_the_last_two_starting_from_r²SCAN's_orbitals": {"the start in PBEsol": 269, "r²SCAN": 484, "LAK": 596, "HSE06": 2869}, "run_times": ["r²SCAN ground state, with core levels and field gradients, in VASP, 2 runs (174 atoms): 530 to 864 s each on 16 vCPUs (AMD EPYC, Intel Xeon).", "single points with a core hole in r²SCAN, then LAK, then HSE06, in VASP, 4 runs (174 atoms): 3,038 to 5,073 s each on 16 vCPUs (AMD EPYC).", "LAK ground state, with core levels and field gradients, in VASP (174 atoms): 1,149 s on 16 vCPUs (AMD EPYC).", "HSE06 ground state, with core levels and field gradients, in VASP (174 atoms): 3,074 s on 16 vCPUs (Intel Xeon)."]}